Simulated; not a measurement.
{"formula": "LaPtAu", "space_group": "Imm2", "property": "orbital make-up of the electronic states", "method": {"name": "r²SCAN, with Löwdin's projections of the states", "program": "our DFT code", "known_error": "In our tests on 61 crystals, our DFT code and VASP agreed within 0.05 eV on a centre and 1 point on a share nine times in ten, but another choice of orbitals often changes a share by 10 to 60% of itself, and typically moves a centre by 0.1 eV, or by 0.3 for an early metal's d and 0.7 for a metal's p."}, "notes": ["Our DFT code projects the states on free atoms' orbitals, made orthogonal by Löwdin's method, and our own script averages over energy, so counts and shares are approximate.", "A shell's centre is the mean energy of the middle 80% of its filled states, over all its element's atoms, and its marks are the means around their 10% and 90% points. Its count includes its share of the bonds, so a formally empty shell has one too.", "Energies are from the Fermi level, and states are counted down to −12 eV, or −17 for La 5d. A shell may have gaps between its marks, so its centre is a mean and needn't be a level. Weight in a distant band can pull a mark far out, and the centre too.", "Densities of states are of both spins, and are converged to about 5%, except beside narrow peaks and in dips. Those at the Fermi level are averaged over about 0.1 eV, so beside a steep edge they take in its tail.", "The rest of the states lies in shells that aren't named, such as most elements' outer s, or in no orbital, as between the atoms. Most metals' empty p shells aren't projected on, so their neighbours' counts and shares take in part of that weight.", "The d shell of La is wide enough to take in part of the neighbours' states, so its weight in the filled states and at the Fermi level can be too high.", "The f shell of La is empty in the free atom, so its count is mixed in from other states, and its weight in the filled states and at the Fermi level depends much on the projection.", "These states are calculated without spin–orbit coupling, which would split Au 5d and Pt 5d."], "caution": "The crystal's structure or ground state is in some doubt; see the notes after the results.", "structure": {"cell": {"a": 4.245, "b": 7.481, "c": 8.832}, "sites": [["La", "2a", 0, 0, 0], ["La", "2b", 0, 0.5, 0.0689], ["Pt", "4d", 0, 0.2257, 0.4089], ["Au", "4d", 0, 0.2924, 0.7125]], "relaxed_in": "r²SCAN", "starting_structure": "a calculated one from the Alexandria database"}, "values": {"filled_shells": {"La 5d": {"electrons_per_atom": 2.0, "centre_eV": -3.08, "lower_mark_eV": -5.7, "upper_mark_eV": -0.4}, "La 4f": {"electrons_per_atom": 0.2, "centre_eV": -2.5, "lower_mark_eV": -5.1, "upper_mark_eV": -0.4}, "Pt 5d": {"electrons_per_atom": 9.1, "centre_eV": -2.94, "lower_mark_eV": -5.1, "upper_mark_eV": -1.7}, "Au 5d": {"electrons_per_atom": 9.6, "centre_eV": -4.72, "lower_mark_eV": -5.6, "upper_mark_eV": -2.6}}, "states_at_the_fermi_level_per_eV_per_atom": 0.53, "mean_states_per_eV_per_atom_in_ranges_from_the_fermi_level": {"−1.5 to 0 eV": 0.41, "−0.3 to 0 eV": 0.41, "0 to 0.3 eV": 0.56, "0 to 1.5 eV": 0.63}, "shares_at_the_fermi_level_percent": {"La 5d": 52, "Pt 5d": 10, "La 4f": 5, "Au 5d": 4, "the rest": 29}, "states_at_the_fermi_level_per_eV_per_atom_of_its_element": {"La 5d": 0.83, "La 4f": 0.077, "Pt 5d": 0.16, "Au 5d": 0.071}}, "ground_state": {"method": "r²SCAN", "program": "our DFT code", "energy_above_hull_meV_per_atom": 47, "magnetic_order": "none"}, "notes_on_the_results": {"notes": ["Within 1.5 eV of the Fermi level the density of states, per eV and atom and averaged over about 0.1 eV, is highest (0.86) at +1.30 eV. Within 1.5 eV of the Fermi level it is lowest (0.31) at −0.30 eV.", "The remaining notes are on the crystal's structure and ground state.", "The crystal lies 47 meV per atom above another structure of this formula, one from our own calculations in space group Pnma."]}, "run_times": {"this_property": ["Our DFT code, r²SCAN single point with density of states (6 atoms, 10×10×10 k-mesh, 18×18×18 k-mesh for the density of states): 90 s on 16 vCPUs (Intel Xeon)."]}}